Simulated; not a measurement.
{"formula": "Rb2PtHgH6", "space_group": "P-3m1", "property": "band gap", "method": {"name": "HSE06, without phonons or spin–orbit coupling, but for the values that name the coupling", "program": "dft", "known_error": "In our tests on nine compounds of Pd, Pt or Ir without moments, none an oxide, fluoride or chloride, HSE06 missed the measured gap by 0.3 eV on average, either way."}, "notes": ["The change that spin–orbit coupling makes to the gap is from HSE06 made self-consistent with it."], "values": {"band_gap_eV": 2.88, "gap_type": "indirect", "valence_top_at": "H", "conduction_bottom_at": "L", "least_direct_gap_eV": 2.95, "least_direct_gap_at": "L", "band_gap_with_spin_orbit_eV": 2.81, "least_direct_gap_with_spin_orbit_eV": 2.86}, "structure": {"cell": {"a": 5.655, "c": 7.794}, "sites": [["Rb", "2d", "1/3", "2/3", 0.1815], ["Pt", "1a", 0, 0, 0], ["Hg", "1b", 0, 0, 0.5], ["H", "6i", 0.1369, 0.8631, 0.8786]], "relaxed_in": "r²SCAN+rVV10", "starting_structure": "a calculated one from the Alexandria database"}, "ground_state": {"method": "r²SCAN+rVV10", "program": "dft", "energy_above_hull_meV_per_atom": 104, "band_gap_eV": 2.33, "band_gap_with_spin_orbit_eV": 2.25, "magnetic_order": "none"}, "run_times": {"this_property": ["HSE06 single point with band energies, 2 runs (10 atoms): 7 s (48 k-points, bands at 2 k-points) and 9 s (18 k-points, bands at 1 k-point) on 16 vCPUs.", "HSE06+SOC single point with band energies (10 atoms, 18 k-points, bands at 1 k-point): 32 s on 16 vCPUs (Intel Xeon).", "Together these used 13 vCPU-minutes."]}}